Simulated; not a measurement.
{"step": "CO* → C* + O*", "face": "TiN(100)", "about": "Part of a network of reactions for the thermal atomic layer deposition of TiN on itself. The slab was cut from the crystal at rev-vdW-DF2's lattice (a = 4.230 Å), and is 6.4 Å thick, with its lowest 50% of atoms held and N and Ti outermost. In rev-vdW-DF2 it had the lowest surface energy of 6 endings with the film's own formula, of 6 low-index faces that aren't polar, each in its smallest cell. In rev-vdW-DF2's tests of this slab with Cl, CO and an adatom, a finer k-mesh than the energies' moved an energy of adsorption by up to 0.03 eV (1.4%), a wider cell (where the site was the same) by 0.010 eV (0.5%), and more held layers by 0.12 eV (6.2%), where the percentages are of those energies' mean size. Its low work function can bring the program's warning of density in the vacuum, but 7.5 Å more vacuum moved the energies of NH₃, NH₂ and Br by under 0.001 eV (0.1% of their binding). Vibrations are taken on a rigid slab, so by the reduced mass the stretch of a bond to one of its N, other than H's, can be a quarter or more too low.", "method": "Plane-wave PAW DFT in our DFT code. rev-vdW-DF2 made the structures and vibrations, from starts that learned potentials proposed, and r²SCAN+rVV10, optB88-vdW and RPBE are single points on those structures. optB88-vdW is close kin to rev-vdW-DF2, so their agreement shows little, and RPBE has no dispersion, so it binds large fragments too weakly. A star marks what is adsorbed. Each fragment is alone in its cell on a clean face, where a film that grows is crowded and rough. Energies are electronic, with no zero-point energy unless they say so. The slab is Ti48N48, with its lowest 48 atoms held, in a cell of 1.07 nm² by 22.5 Å, with a dipole correction. Its k-mesh is 2×2 shifted for structures and 3×3 for energies, which are extrapolated from a Gaussian smearing of 0.2 eV. Each energy had a search for lower electronic states. rev-vdW-DF2's also tested for a magnet, and the other methods have spin only where it found one. Wavenumbers are with the slab held still, so by the reduced mass the stretch of a bond to one of its atoms is too low, by up to about half where that atom is much the lighter. Reactants and products are each at their lowest found, and apart, from runs that aren't among those timed here. Free molecules and solids were relaxed in rev-vdW-DF2 too, in cells and meshes of their own, and each method has one cutoff for them and the slab. Atoms count as bonded within 1.22 times the sum of their covalent radii plus 0.1 Å, and hollows of different stacking aren't told apart.", "search": "The learned potential PET-MAD began 18 scans and 40 guesses with the bonds half made, and refined the lowest, which it also tried at 24 other places. Another learned potential climbed from 32 copies of the lowest tops. DFT tried 1 of the lowest paths, and a lower one may exist. Moves between sites and conformers are taken to be faster than the step. One calculator jumped between all these structures, which is the likely cause of any warning on its trajectory's energy.", "known_errors": ["Against 15 barriers of small molecules on Ru, Rh, Ir and NiAl, derived from measurements (three are those of functionals that match molecular beams, one of them RPBE), the mean absolute error was 0.41 eV (46% of the mean size) in rev-vdW-DF2, 0.50 (55%) in r²SCAN+rVV10, 0.35 (39%) in optB88-vdW and 0.16 (18%) in RPBE. On average rev-vdW-DF2 put the 7 from the gas 0.56 eV (77%) too low, the 5 splittings on the surface 0.29 eV (31%) too low and the 3 recombinations 0.28 eV (22%) too high. In rev-vdW-DF2, 29 differences between them of over 0.2 eV (0.87 on average) were 58% off, and 86% had the right sign. So rev-vdW-DF2 missed our pass mark (0.2 eV and 25%, with differences under 50% off and 85% right in sign). RPBE met it. Trends between faces are barely tested. No measured case had a halogen, a precursor or a large ligand, or was on Mo or a silicide.", "A random 162 steps were searched again on PET-MAD alone, about three times as hard and from another seed. In rev-vdW-DF2 its top was over 0.1 eV lower (about 14% of a typical barrier) in 24, and that much higher in 11. Only 10 of the lower ones were converged saddles that lead to the products, and those were at most 0.5 eV lower.", "As a test of the program alone, VASP made r²SCAN+rVV10 single points on the same structures for 1099 steps of smaller fragments without spin. Its barriers differed from our DFT code's by a mean 0.004 eV (0.6% of their mean size), and by at most 0.03."], "outcome": "The top is a saddle that was converged on DFT's forces, with a negative curvature along its mode. DFT relaxations from its two sides gave the structures before and after it. Those could stop at 0.05 eV/Å, so either may be a shelf and no true minimum.", "top_above_the_reactants_eV": {"rev-vdW-DF2": 1.64, "r²SCAN+rVV10": 1.53, "optB88-vdW": 1.62, "RPBE": 1.86, "range": "0.33 eV, 20% of their mean size (0.11 eV without RPBE)"}, "top_above_the_free_molecule_eV": {"rev-vdW-DF2": 0.78, "r²SCAN+rVV10": 0.59, "optB88-vdW": 0.73, "RPBE": 1.38, "range": "0.79 eV, 91% of their mean size (0.19 eV without RPBE)", "signs": "agree"}, "reaction_energy_eV": {"rev-vdW-DF2": 0.68, "r²SCAN+rVV10": 0.4, "optB88-vdW": 0.6, "RPBE": 0.78, "range": "0.38 eV, 62% of their mean size (0.28 eV without RPBE)", "signs": "agree"}, "rates": {"about": "By transition-state theory, at kT/h over the highest in free energy of the top and the two sides, with no tunnelling, diffusion or count of equivalent paths. Where two fragments meet, a constant is per site, and is to be multiplied by both coverages. The adsorbate's atoms vibrate harmonically on a rigid slab, with imaginary modes and those under 50 cm⁻¹ raised to that, which understates the entropy of what is loosely bound.", "°C": [200, 300, 400], "forward": {"rev-vdW-DF2_zero_point_change_to_the_top_eV": -0.04, "rev-vdW-DF2_prefactor_over_the_top_at_300_°C_per_s": "3.6e+11", "log10_rate_constant_per_s": {"rev-vdW-DF2": [-5.4, -2.5, -0.4], "r²SCAN+rVV10": [-4.2, -1.5, 0.4], "optB88-vdW": [-5.2, -2.3, -0.2], "RPBE": [-7.8, -4.5, -2.1], "range": [3.6, 3.0, 2.5], "range_without_RPBE": [1.2, 1.0, 0.8]}}, "backward": {"rev-vdW-DF2_zero_point_change_to_the_top_eV": -0.01, "rev-vdW-DF2_prefactor_over_the_top_at_300_°C_per_s": "2.5e+12", "log10_rate_constant_per_s": {"rev-vdW-DF2": [2.3, 4.1, 5.3], "r²SCAN+rVV10": [0.5, 2.6, 4.0], "optB88-vdW": [1.6, 3.5, 4.8], "RPBE": [0.9, 2.9, 4.3], "range": [1.8, 1.5, 1.3], "range_without_RPBE": [1.8, 1.5, 1.3]}}, "from_the_gas": {"about": "Of an ideal gas that is trapped at every collision, and then either leaves or takes this step, on 15 sites a nm².", "collisions_per_site_and_s_at_10_Pa": [15000.0, 14000.0, 13000.0], "log10_chance_per_collision": {"rev-vdW-DF2": [-12.3, -10.8, -9.7], "r²SCAN+rVV10": [-10.2, -9.1, -8.2], "optB88-vdW": [-11.7, -10.3, -9.3], "RPBE": [-18.6, -16.0, -14.1], "range": [8.4, 6.9, 5.9], "range_without_RPBE": [2.1, 1.7, 1.5]}}}, "in_rev-vdW-DF2": {"apart": {"CO*": "C to 1 Ti", "C*": "C to 1 N and 4 Ti", "O*": "O to 1 Ti"}, "along_the_path": {"before": {"eV_against_the_top_on_the_structures_mesh": -1.01, "parting_C1–O2_Å": 1.28, "bonded": "C to 1 N and 2 Ti; O to 1 Ti"}, "top": {"eV_against_the_top_on_the_structures_mesh": 0.0, "parting_C1–O2_Å": 1.95, "bonded": "C to 1 N and 3 Ti; O to 1 Ti"}, "after": {"eV_against_the_top_on_the_structures_mesh": -0.47, "parting_C1–O2_Å": 3.05, "bonded": "C to 1 N and 2 Ti; O to 1 Ti"}}, "at_the_top": {"bonds_to_the_slab_Å": {"C1–N(s)": [1.33], "C1–Ti(s)": [2.21, 2.48, 2.5], "O2–Ti(s)": [1.73]}, "bader_charge_e": -0.67, "bader_charges_e": {"C1": 0.18, "O2": -0.85}, "work_function_eV": {"clean": 3.17, "with_it": 4.1}, "d_band_centre_of_the_bonded_atoms_when_clean_eV": 0.79, "largest_move_of_a_slab_atom_Å": 0.47, "wavenumbers_cm-1": "323i 190 286 319 696 877", "structure_Å": "C1 0.00 0.00 1.17; O2 -0.75 1.62 1.94; Ti(s) -0.83 2.20 0.31; Ti(s) 0.02 -2.14 -0.09; Ti(s) 1.75 0.49 -0.08; N(s) -0.41 0.08 -0.10"}}, "notes": ["No barrier was sought between the gas and its adsorbed state."], "run_times": ["a search for a fragment's poses with the learned potential PET-MAD (98 atoms): 362 s on 16 vCPUs (Intel Xeon).", "a search for a step's saddles with the learned potential PET-MAD (98 atoms): 727 s on 16 vCPUs (AMD EPYC).", "rev-vdW-DF2 search for a saddle and its ends in our DFT code, with the learned potential PET-MAD choosing the steps (98 atoms): 571 s on 16 vCPUs (AMD EPYC).", "rev-vdW-DF2 relaxation of a slab in our DFT code (96 atoms): 72 s on 16 vCPUs (Intel Xeon).", "rev-vdW-DF2 single point on a slab in our DFT code, with a search for lower electronic states, 3 runs (96 to 98 atoms): 50 to 317 s each on 16 vCPUs (AMD EPYC, Intel Xeon).", "r²SCAN+rVV10 single point on a slab in our DFT code, with a search for lower electronic states, 2 runs (96 to 98 atoms): 131 to 212 s each on 16 vCPUs (AMD EPYC).", "optB88-vdW single point on a slab in our DFT code, with a search for lower electronic states, 2 runs (96 to 98 atoms): 105 to 191 s each on 16 vCPUs (Intel Xeon).", "RPBE single point on a slab in our DFT code, with a search for lower electronic states, 2 runs (96 to 98 atoms): 47 to 58 s each on 16 vCPUs (Intel Xeon).", "searches for saddles and their ends with a learned potential, and not DFT (98 atoms): 19 s on one shared H100.", "rev-vdW-DF2 force constants of an adsorbate by finite differences in our DFT code (98 atoms): 183 s on 16 vCPUs (AMD EPYC)."]}